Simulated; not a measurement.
{"formula": "Ba2CoO4", "space_group": "Cmcm", "property": "altermagnetism and spin splitting", "method": {"name": "r²SCAN+U (U = 2.3 eV on Co)", "program": "dft", "known_error": "Its classing of a given order agreed with a second analysis for all 137 antiferromagnets in our tests, so it is as sure as the calculated order and structure."}, "notes": ["These values belong to the calculated collinear order, which may well not be the real one, and another order would have others.", "In the calculated order, spins are opposed in half of the Co–Co pairs at 4.42 Å and in half at 5.56 Å. The real crystal's pattern can be another.", "The remaining notes are on the crystal's structure and ground state.", "In our tests on oxides, the gap in r²SCAN with a U missed measured ones by 0.5 eV on average, and was about as often too wide as too narrow.", "r²SCAN+U can choose the wrong magnetic order, or give one to a crystal that really has none."], "caution": "The crystal's structure or ground state is in some doubt; see the notes after the results.", "values": {"is_altermagnet": false, "largest_spin_moment_within_a_sphere_μB": 2.92}, "measured": ["Measured on Ba2CoO4 (P21/c): ordered moment 2.69 μB (for Co, at 5 K, by neutron diffraction, on a single crystal).", "Measured on Ba2CoO4 (monoclinic, P21/c): ordered moment 2.69 μB (single crystal, for Co, 5 K, single-crystal neutron diffraction)."], "structure": {"cell": {"a": 8.078, "b": 11.848, "c": 5.703}, "sites": [["Ba", "8g", 0.2428, 0.1413, 0.25], ["Co", "4c", 0, 0.8574, 0.25], ["O", "8f", 0, 0.2386, 0.5049], ["O", "8g", 0.1943, 0.9277, 0.25]], "relaxed_in": "r²SCAN+U (U = 2.3 eV on Co)", "starting_structure": "a calculated one from the Alexandria database"}, "ground_state": {"method": "r²SCAN+U", "program": "dft", "energy_above_hull_meV_per_atom": 122, "magnetic_order": "antiferromagnetic"}, "notes_on_the_results": {"notes": ["It isn't an altermagnet, since a translation takes one spin's atoms to the other's, which makes the two spins' bands the same at every k-point. None of the orders that were searched is one.", "The remaining notes are on the crystal's structure and ground state.", "The crystal lies 122 meV per atom above another structure of this formula, one from the Materials Project in space group P2_1/c."]}}